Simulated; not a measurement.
{"formula": "Y3AlO6", "space_group": "Cmc2_1", "property": "point defect", "of": {"defect": "interstitial Al"}, "method": {"name": "r²SCAN supercell at one k-point, searched from several starting structures in PBEsol, corrected for its size, and set against HSE06's band edges", "program": "VASP 6.6.1, with our DFT code for the band edges and the permittivity, and pydefect 0.10.1 for the correction", "known_error": "This sort of defect wasn't checked systematically, but donors' levels deeper than 0.1 eV were 0.4 eV from measured ones on average, and anion vacancies' 0.6 eV; formation energies were 0.5 eV off for Schottky and Frenkel pairs, nearly all in halides, and a like calculation of neutral oxygen vacancies was 0.8 eV off."}, "notes": ["Charges from +3 to −1 were calculated, in a supercell of 80 atoms whose images lie 10.3 Å apart. There, at one mean-value k-point, away from Γ, VASP relaxed 22 defect structures with PBEsol, and then, with r²SCAN, the best at each charge that the defect held. A relaxation stops, often at its first step in the second functional, once it is predicted to gain under 4 meV more in the first or 8 meV in the second, and that gain is counted. One that runs out of steps may have up to 50 meV left. The size correction (after Kumagai and Oba) uses a static permittivity of 12.8 to 13.7 by axis.", "The remaining notes are on the crystal's structure and ground state.", "The gap in r²SCAN is typically 20 to 30% too narrow, by our tests."], "caution": "The crystal's structure or ground state is in some doubt; see the notes after the results.", "structure": {"cell": {"a": 8.818, "b": 11.051, "c": 5.355}, "sites": [["Y", "4a", 0, 0.1032, 0], ["Y", "8b", 0.1927, 0.3941, 0.0447], ["Al", "4a", 0, 0.3056, 0.5813], ["O", "4a", 0, 0.2864, 0.2539], ["O", "4a", 0, 0.4548, 0.7065], ["O", "8b", 0.153, 0.238, 0.7453], ["O", "8b", 0.1605, 0.0157, 0.2738]], "relaxed_in": "r²SCAN", "starting_structure": "a calculated one from the Materials Project"}, "values": {"host_band_gap_eV": 6.08, "stable_charges": [3, 1, 0, -1], "further_charges_may_be_stable": true, "transition_levels": [{"charges": "+3/+1", "above_valence_band_eV": 4.07, "below_conduction_band_eV": 2.0}, {"charges": "+1/0", "above_valence_band_eV": 5.25, "below_conduction_band_eV": 0.83}, {"charges": "0/-1", "above_valence_band_eV": 5.4, "below_conduction_band_eV": 0.68}], "formation_energy_with_fermi_level_at_valence_band_top_eV": {"+3": -7.54, "+2": -3.43, "+1": 0.6, "0": 5.85, "-1": 11.25}, "formation_energy_with_fermi_level_in_mid_gap_eV": 1.57, "growth_for_these_energies": {"favours_the_defect": "most", "chemical_potentials_from_elements_at_0_K_eV": {"Al": -0.19}, "in_equilibrium_with": ["the phases into which the crystal would decompose, in its place", "solid Y₂O₃ from the Materials Project", "solid YAlO₃ from the Materials Project", "solid YAl₂ from the Materials Project"]}, "opposite_growth": {"chemical_potentials_from_elements_at_0_K_eV": {"Al": -6.86}, "in_equilibrium_with": ["the phases into which the crystal would decompose, in its place", "O₂ gas at 1000 K and 1 bar", "solid Y₂O₃ from the Materials Project", "solid YAlO₃ from the Materials Project"], "adds_to_formation_energy_eV": 6.67}, "unpaired_electrons": {"+3": 0, "+1": 0, "0": 1, "-1": 0}, "capture_of_a_carrier": {"charge_before": 1, "captures": "hole", "zero_phonon_line_eV": 4.03, "relaxation_energy_eV": 1.3, "mean_phonon_energy_meV": 68, "huang_rhys_factor": 19.0, "classical_barrier_to_nonradiative_capture_eV": 1.44, "emission_peak_if_radiative_eV": 2.73, "emission_width_at_300_K_eV": 0.75}}, "ground_state": {"method": "r²SCAN", "program": "our DFT code", "energy_above_hull_meV_per_atom": 15, "magnetic_order": "none"}, "notes_on_the_results": {"notes": ["Aligned by the mean electrostatic potential, HSE06's valence-band top lies 0.76 eV below r²SCAN's, and its conduction-band bottom 0.21 eV above r²SCAN's, whose gap is 5.10 eV with the supercell's settings. Unless it is said below, a deep level stays put while those edges move, so its depth changes by that edge's shift.", "The level (+3/+1) takes more than one electron at once, but there the charge +2 lies 0.04 eV higher, so near that a negative U isn't shown.", "At a charge of +3, it has 4 O at 1.72 to 1.78 Å. At a charge of +1, it has 4 O at 1.80 to 2.14 Å. At a charge of 0, with one unpaired electron and 56% of the atoms' spin on one Y, it has 4 O at 1.86 to 2.00 Å, and one Y atom has moved 0.7 Å away from it. At a charge of −1, it has 4 O at 1.84 to 2.05 Å, and one Y atom has moved 1.0 Å away from it.", "These energies put the crystal 15 meV per atom above its competing phases of other formulas, which is within the functional's error, so it is taken as level with them, which narrows the chemical potentials' range or fixes them. From its element at 0 K, whatever else that would form, it costs 0.19 eV less.", "At a charge of +1 the defect can capture a hole from the valence-band top, which frees 4.03 eV. The atoms then move, and give 1.30 eV to phonons, so the emission peaks at 2.73 eV. Of that relaxation, 0.38 eV is the correction for the cell's size, mostly for the ions' polarisation beyond it. The motion and its forces are only those within the cell. By the forces that set off that motion, the phonons' mean energy is 68 meV, and so the Huang–Rhys factor is 19. That makes the band 0.70 eV wide at half its height in the cold, and 0.75 eV at 300 K. The two states' parabolas cross 1.4 eV up, which is the classical barrier to capture without light. Any error in HSE06's gap passes into these energies. This capture is at the level (+2/+1), 4.03 eV above the valence-band top and 2.05 eV below the conduction-band bottom. That isn't among the levels above, since the state at a charge of +2 misses being stable by 0.04 eV where it comes nearest. In that state, with one unpaired electron and 64% of the atoms' spin on one Al, two Y and one O, it has 4 O at 1.79 to 2.01 Å. Stiff modes rule the phonons' mean energy, so the Huang–Rhys factor is a lower bound. The hole is taken from its band's edge, though by this method it first traps itself in this crystal, by 0.62 eV, which would lower the zero-phonon line by as much. In our tests in GaN, this method's emission peaks were 0.15 to 0.9 eV too low.", "At a charge of −1, besides the usual starting structures, one of the structures began with this Al in the void that the usual ones gave it at a charge of +1, and one in another void that was used for the positive charges. In r²SCAN the best structure at −1 came from such a starting structure. Each new best structure was then relaxed at the charges beside its own too, and that led to the best at +2, +1, 0 and −1. At +3, +2, +1, 0 and −1, r²SCAN relaxed more than one structure, and the first was kept unless another lay over 0.05 eV lower, both with and without the size correction.", "O₂ is taken as no richer than at 1000 K and 1 bar, and all else is at 0 K. With the Fermi level less than 2.51 eV above the valence-band top its energy is below zero, so it would form until it had pushed the Fermi level back.", "The size correction reaches 1.7 eV, so the energy at a charge of +3 is less sure. By this method, the last electron at a charge of −1 is bound hardly more deeply, if at all, than one that traps itself in the perfect crystal, which gains 0.61 eV with its self-interaction avoided. So it may belong or pass to the host, and that charge may not be stable. The charge 0 is stable by only 0.08 eV, which is within this method's error, so it may not be stable at all. Each charge's spin was chosen at a k-point that splits degenerate levels, and in PBEsol unless another came close there, so a higher one may be the true one. Only its likeliest places were calculated, so a lower one may have been missed. Only the nearest neighbours are listed, so longer bonds may be left out. HSE06 often makes so wide a gap too narrow, by a few tenths of an eV or, in the widest, by over 2 eV, so levels may lie further from one edge or both than is given, and one just inside the true gap may be missed. The edges' error also passes into the formation energies of charged states, and of those with a shallow or localised carrier.", "The remaining notes are on the crystal's structure and ground state.", "Learned potentials relaxed some other structures of this formula and put them higher, and DFT didn't calculate them, so one may still be lower."]}, "run_times": {"this_property": ["Our DFT code, r²SCAN single point (20 atoms, 48 k-points): 19 s on 4 vCPUs (Intel Xeon Platinum 8488C).", "Our DFT code, HSE06 single point with band energies (20 atoms, 36 k-points, bands at 5 k-points): 1.9 min on 16 vCPUs (AMD EPYC).", "Our DFT code, r²SCAN single point with band energies (20 atoms, 90 k-points, bands at 4 k-points): 14 s on 4 vCPUs (AMD EPYC 9R45).", "Our DFT code, r²SCAN DFPT Γ-point phonons, permittivity and Born charges with their ground state (20 atoms, 48 k-points, further k-points of its own for the field's response): 39 s on 16 vCPUs (AMD EPYC).", "pydefect, finite-size charge corrections, 28 runs: 2 to 4 s each on 4 vCPUs, summing to 65 s.", "Its runs, timed or not, include those on the perfect crystal, and any on an element, but not those behind its hull of competing phases."]}}